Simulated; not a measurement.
{"formula": "Ba2GeTe2Se2", "space_group": "P2_1/m", "property": "point defect", "of": {"defect": "F on Te's site", "site": ["Te", "2e", 0.6144, 0.25, 0.9112]}, "method": {"name": "r²SCAN+rVV10 supercell at one k-point, searched from several starting structures in PBEsol, corrected for its size, and set against HSE06's band edges", "program": "VASP 6.6.1, with our DFT code for the band edges and the permittivity, and pydefect 0.10.1 for the correction", "known_error": "Twenty donors' levels were 0.15 eV from measured ones on average, but the seven deeper than 0.1 eV were 0.4 off and the worst 1.4, and localised holes were up to 0.8 eV too deep; formation energies were 0.5 eV off for Schottky and Frenkel pairs, nearly all in halides, and a like calculation of neutral oxygen vacancies was 0.8 eV off."}, "notes": ["Charges from +1 to −1 were calculated, in a supercell of 56 atoms whose images lie 12.3 Å apart. There, at one mean-value k-point, away from Γ, VASP relaxed eleven defect structures with PBEsol, and then, with r²SCAN+rVV10, the best at each charge that the defect held. A relaxation stops, often at its first step in the second functional, once it is predicted to gain under 4 meV more in the first or 8 meV in the second, and that gain is counted. One that runs out of steps may have up to 50 meV left. The size correction (after Kumagai and Oba) uses a static permittivity of 11.3 to 14.1 by axis. Of two sites it is on the one that is lowest at a charge of +1, by 0.02 eV in PBEsol. Its other charges were started only there, and on another site its levels may differ.", "F₂ is taken as no richer than at 1000 K and 1 bar, and all else is at 0 K.", "The remaining notes are on the crystal's structure and ground state.", "Without spin–orbit coupling, a narrow gap in r²SCAN+rVV10 of a compound of Sb, Te, Hg or Tl can be too wide as well as too narrow.", "With spin–orbit coupling a gap in r²SCAN+rVV10 is usually too narrow, so it needn't be nearer the real one than the gap without."], "caution": "Some of these results are doubtful; see the notes after them.", "values": {"host_band_gap_eV": 1.55, "stable_charges": [1, 0, -1], "transition_levels": [{"charges": "+1/0", "above_valence_band_eV": 0.73, "below_conduction_band_eV": 0.83}, {"charges": "0/-1", "above_valence_band_eV": 0.76, "below_conduction_band_eV": 0.8, "kind": "hole localised at the defect"}], "formation_energy_with_fermi_level_at_valence_band_top_eV": {"+1": 0.76, "0": 1.48, "-1": 2.24}, "formation_energy_with_fermi_level_in_mid_gap_eV": 1.46, "growth_for_these_energies": {"favours_the_defect": "most", "chemical_potentials_from_elements_at_0_K_eV": {"F": -4.2, "Te": -0.14}, "in_equilibrium_with": ["elemental Ge", "solid Ba₂GeTeSe₃ from our own calculations", "solid BaF₂ from the Materials Project"]}, "unpaired_electrons": {"+1": 0, "0": 1, "-1": 0}}, "structure": {"cell": {"a": 7.429, "b": 7.211, "c": 9.296, "beta": 108.36}, "sites": [["Ba", "2e", 0.219, 0.25, 0.0546], ["Ba", "2e", 0.2292, 0.25, 0.5568], ["Ge", "2e", 0.7856, 0.25, 0.1989], ["Te", "2e", 0.6062, 0.25, 0.3955], ["Te", "2e", 0.6144, 0.25, 0.9112], ["Se", "4f", 0.0039, 0.0041, 0.7458]], "relaxed_in": "r²SCAN+rVV10", "starting_structure": "a calculated one from the Materials Project"}, "ground_state": {"method": "r²SCAN+rVV10", "program": "our DFT code", "energy_above_hull_meV_per_atom": 0, "magnetic_order": "none"}, "notes_on_the_results": {"notes": ["Aligned by the mean electrostatic potential, HSE06's valence-band top lies 0.24 eV below r²SCAN+rVV10's, and its conduction-band bottom 0.19 eV above r²SCAN+rVV10's, whose gap is 1.11 eV with the supercell's settings. These values leave out spin–orbit coupling, which narrows the ground state's gap by 0.11 eV. Unless it is said below, a deep level stays put while those edges move, so its depth changes by that edge's shift.", "At the level (0/−1) the hole is localised on and around one Ge (one with 2 Se and 1 Te neighbours). Its energy is taken from the orbital that it empties, in the distorted cell with that orbital filled, since r²SCAN would spread it out, and moves with the valence-band top from r²SCAN to HSE06. In our tests holes that spread this far over their neighbours came out 0.2 to 0.3 eV too deep in a cell of the usual size.", "At a charge of +1, it has 1 Ge at 1.87 Å and 1 Ba at 2.74 Å, where Te had 1 Ge at 2.57 Å and 2 Ba at 3.59 to 3.62 Å (of which 1 Ba is now 4.39 Å away), and lies 1.2 Å off the site. At a charge of −1, it has 2 Ba at 2.44 to 2.51 Å, where Te had 1 Ge at 2.57 Å and 2 Ba at 3.59 to 3.62 Å (of which 1 Ge is now 3.25 Å away), and lies 1.4 Å off the site. At a charge of 0 the defect has the localised hole. 32% of its orbital is on one Ge, with 20% on one Te and 28% in all on two Se nearby. The Ge's 2 bonds to Se, of 2.46 Å, shorten by 0.08 Å, and its bond to Te, of 2.75 Å, shortens by 0.14 Å. The Ge moves 0.23 Å relative to those neighbours.", "The following capture's numbers are only for information, and aren't settled, since the carrier is loosely trapped, and in GaN such a one's emission came out 0.8 eV too low. At a charge of 0 the defect can capture an electron from the conduction-band bottom, which frees 0.80 eV. The atoms then move, by 4.0 amu^½ Å in mass-weighted distance, and give 0.41 eV to phonons, so the emission peaks at 0.38 eV. Of that relaxation, 0.11 eV is the correction for the cell's size, mostly for the ions' polarisation beyond it. The motion and its forces are only those within the cell. By the forces that set off that motion, the phonons' mean energy is 22 meV, and so the Huang–Rhys factor is 18. That makes the band 0.23 eV wide at half its height in the cold, and 0.36 eV at 300 K. The two states' parabolas cross 0.09 eV up, which is the classical barrier to capture without light. Any error in HSE06's gap passes into these energies.", "The charge 0 is stable by only 0.01 eV, which is within this method's error, so it may not be stable at all. Only the nearest neighbours are listed, so longer bonds may be left out."]}, "run_times": {"this_property": ["Our DFT code, r²SCAN single point (14 atoms, 24 k-points): 16 s on 4 vCPUs (AMD EPYC).", "Our DFT code, r²SCAN single point (14 atoms, 90 k-points): 15 s on 16 vCPUs (AMD EPYC).", "Our DFT code, r²SCAN single point with band energies (14 atoms, 24 k-points, bands at 75 k-points): 16 s on 16 vCPUs (AMD EPYC).", "Our DFT code, r²SCAN single point with band energies (14 atoms, 24 k-points, bands at 22 k-points): 26 s on 4 vCPUs (AMD EPYC).", "Our DFT code, HSE06 single point with band energies (14 atoms, 36 k-points, bands at 3 k-points): 3.2 min on 32 vCPUs (AMD EPYC).", "Our DFT code, r²SCAN single point with band energies (14 atoms, 40 k-points, bands at 4 k-points): 19 s on 4 vCPUs (AMD EPYC).", "Our DFT code, r²SCAN DFPT Γ-point phonons, permittivity and Born charges with their ground state (14 atoms, 60 k-points, further k-points of its own for the field's response): 3.7 min on 16 vCPUs (AMD EPYC).", "pydefect, finite-size charge corrections, 14 runs: 2 to 3 s each on 4 vCPUs (AMD EPYC), summing to 33 s.", "Its runs, timed or not, include those on the perfect crystal, and any on an element, but not those behind its hull of competing phases."]}}